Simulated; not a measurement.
{"formula": "Sc7Cl12", "space_group": "R3", "property": "band gap", "method": {"name": "HSE06, without phonons or spin–orbit coupling", "program": "dft", "known_error": "We have no test on such magnets, and in our tests on 44 magnetic insulators of 3d metals HSE06 missed the measured gap by 0.7 eV on average."}, "notes": ["Whether the gap is direct is judged in the zone of the magnetic cell, which is twice as large as the crystal's primitive cell and folds its bands.", "The remaining notes are on the crystal's structure and ground state.", "r²SCAN can choose the wrong magnetic order, or give one to a crystal that really has none."], "values": {"band_gap_eV": 1.36, "gap_type": "indirect", "least_direct_gap_eV": 1.39, "sizes_of_the_largest_moments_within_atomic_spheres_μB": {"Sc": 0.51}}, "structure": {"cell": {"a": 13.04, "c": 8.891}, "sites": [["Sc", "3a", 0, 0, 0], ["Sc", "9b", 0.0429, 0.8837, 0.3288], ["Sc", "9b", 0.1636, 0.0444, 0.6254], ["Cl", "9b", 0.0234, 0.439, 0.139], ["Cl", "9b", 0.0482, 0.875, 0.8163], ["Cl", "9b", 0.1032, 0.7466, 0.1521], ["Cl", "9b", 0.1861, 0.0519, 0.1449]], "relaxed_in": "r²SCAN", "starting_structure": "a calculated one from the Materials Project"}, "ground_state": {"method": "r²SCAN", "program": "dft", "energy_above_hull_meV_per_atom": 22, "band_gap_eV": 0.62, "magnetic_order": "antiferromagnetic"}, "notes_on_the_results": {"notes": ["The remaining notes are on the crystal's structure and ground state.", "The crystal's relaxation began in space group R-3 with 19 atoms in the primitive cell, and didn't keep that symmetry."]}, "run_times": {"this_property": ["HSE06 single point (38 atoms, 2×2×2 k-mesh, spin-polarised): 27 s on 32 vCPUs (AMD EPYC)."]}}